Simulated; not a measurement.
{"formula": "CaPt3O6", "space_group": "Cmmm", "property": "point defect", "of": {"defect": "N on O's site", "site": ["O", "8p", 0.2059, 0.3699, 0]}, "method": {"name": "HSE06 supercell at one k-point, with the atoms held where r²SCAN left them after a search in PBEsol, and corrected for its size", "program": "VASP 6.6.1, with our DFT code for the band gap and the permittivities, and pydefect 0.10.1 for the correction"}, "notes": ["Only the nearest neighbours are listed, so longer bonds may be left out."], "caution": "Some of these results are doubtful; see the notes after them.", "structure": {"cell": {"a": 7.228, "b": 10.181, "c": 3.228}, "sites": [["Ca", "2a", 0, 0, 0], ["Pt", "2b", 0.5, 0, 0], ["Pt", "4f", 0.25, 0.25, 0.5], ["O", "4j", 0, 0.1625, 0.5], ["O", "8p", 0.2059, 0.3699, 0]], "relaxed_in": "r²SCAN", "starting_structure": "a calculated one, made by putting other elements into a structure from the Materials Project or the Crystallography Open Database and relaxing it with the learned potential PET-OMat"}, "values": {"host_band_gap_eV": 1.11}, "ground_state": {"method": "r²SCAN", "program": "our DFT code", "energy_above_hull_meV_per_atom": 0, "magnetic_order": "none"}, "notes_on_the_results": {"notes": ["Charges from +1 to −1 were calculated, in a supercell of 80 atoms whose images lie 9.7 Å apart. There, at one mean-value k-point, away from Γ, VASP relaxed ten defect structures with PBEsol, and then, with r²SCAN, the best at each charge that the defect held. A relaxation stops, often at its first step in the second functional, once it is predicted to gain under 4 meV more in the first or 8 meV in the second, and that gain is counted. One that runs out of steps may have up to 50 meV left. The size correction (after Kumagai and Oba) uses a static permittivity of 11.8 to 18.0 by axis, from our DFT code's perturbation theory with r²SCAN. That functional gives this crystal a direct gap of only 0.31 eV, so the permittivity is a rough one, from a coarse k-mesh that avoids the points of high symmetry. Of two sites it is on the one that is lowest at a charge of −1, by 1.53 eV in PBEsol. Its other charges were started only there, and on another site its levels may differ.", "VASP then ran HSE06 on three of the defect's structures and on the perfect cell, with the atoms held. Those are the states that were stable in r²SCAN or might become so, and the hybrid hasn't tested any other charge. The valence-band top is the perfect cell's highest level, moved by r²SCAN's step from its k-point to the true top, and the gap of 1.1 eV is HSE06's by our DFT code. These values leave out spin–orbit coupling, which narrows the ground state's gap by 0.04 eV.", "As the Fermi level rises through the gap, the defect's charge goes from 0 to −1. (0/−1) lies 0.62 eV above the valence-band top and 0.48 eV below the conduction-band bottom. No positive state was found to be stable in the gap.", "Counting from the valence-band top, the study from r²SCAN's energies, in the same gap, has (0/−1) at 0.60 eV.", "At a charge of −1, it has 3 Pt at 1.93 to 2.03 Å, where O had 3 Pt at 1.99 to 2.05 Å. At a charge of 0, with one unpaired electron and 78% of the atoms' spin on one N and one Pt, it has 3 Pt at 1.90 to 1.98 Å, where O had 3 Pt at 1.99 to 2.05 Å.", "The remaining notes are on the crystal's structure and ground state.", "In r²SCAN, a gap as narrow as this crystal's is often half the real one, or less."], "on_the_method": {"known_error": "Only two deep acceptors' levels were checked, which were 0.06 and 0.13 eV deeper than measured."}}, "run_times": {"this_property": ["Our DFT code, r²SCAN single point (10 atoms, 105 k-points): 3 s on 4 vCPUs (Intel Xeon 6975P-C).", "Our DFT code, HSE06 single point with band energies (10 atoms, 150 k-points, bands at 4 k-points): 66 s on 16 vCPUs (AMD EPYC).", "Our DFT code, r²SCAN single point with band energies (10 atoms, 150 k-points, bands at 4 k-points): 8 s on 4 vCPUs (AMD EPYC).", "Our DFT code, r²SCAN DFPT permittivity and Born charges with their ground state (10 atoms, 105 k-points): 1.8 min on 16 vCPUs (AMD EPYC).", "Our DFT code, r²SCAN DFPT Γ-point phonons with their ground state (10 atoms, 105 k-points): 8.4 min on 16 vCPUs (AMD EPYC).", "pydefect, finite-size charge corrections, 11 runs: 2 to 3 s each on 4 vCPUs, summing to 27 s.", "Its runs, timed or not, include those on the perfect crystal, and the semilocal search for the defect's structures."]}}